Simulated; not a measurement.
{"step": "RuOF4* → RuF4* + O*", "covered_by": "B*, 24 in the cell, or 23.6 a nm²", "face": "Ru(0001)", "about": "Part of a network of reactions for the thermal atomic layer deposition of Ru on itself. The slab was cut from the crystal at rev-vdW-DF2's lattice (a = 2.711, c = 4.276 Å), and is 6.4 Å thick, with its lowest 50% of atoms held. In rev-vdW-DF2's tests of this slab with Cl, CO and an adatom, a finer k-mesh than the energies' moved an energy of adsorption by up to 0.01 eV (0.5%), a wider cell (where the site was the same) by 0.01 eV (0.6%), and more held layers by 0.07 eV (3.3%), where the percentages are of those energies' mean size.", "method": "Plane-wave PAW DFT in our DFT code. rev-vdW-DF2 made the structures and vibrations, from starts that learned potentials proposed, and r²SCAN+rVV10, optB88-vdW and RPBE are single points on those structures. optB88-vdW is close kin to rev-vdW-DF2, so their agreement shows little. RPBE has no dispersion, so it binds large fragments too weakly, to the slab and to each other. A star marks what is adsorbed. Energies are electronic, with no zero-point energy unless they say so. PET-MAD ran with D3 dispersion. The slab is Ru64, with its lowest 32 atoms held, in a cell of 1.02 nm² by 25 Å, with a dipole correction. Its k-mesh is 2×2 shifted for structures and 3×3 shifted for energies, which are extrapolated from a Gaussian smearing of 0.2 eV. Each energy had a search for lower electronic states. rev-vdW-DF2's also tested for a magnet, and the other methods have spin only where it found one. In a bond or a structure the slab's atoms are marked (s) and the layer's (l), and z is from the slab's highest atom under the layer alone. Atoms count as bonded within 1.22 times the sum of their covalent radii plus 0.1 Å, and hollows of different stacking aren't told apart. Wavenumbers are with the slab held still, so by the reduced mass the stretch of a bond to one of its atoms is too low, by up to about half where that atom is much the lighter. The layer is held still too, so the stretch of a heavy atom's bond to one of its light atoms can be several times too low. The layer serves as the surface. Its atoms stay near their places in the lowest arrangement found in which all touch the slab, and none of the slab's moves by over about 1.8 Å. Each energy is taken against that layer alone. Whatever the equation names is added to the whole layer. Whether such a layer would form, or last at a process's temperature, isn't tested here. Each reactant and product is at its lowest found, in a cell of its own with the whole layer. But RuOF4* was sought by landing the free molecule, so a lower form may lie behind a barrier. A path may pass through such a form, and the values still count from the given one.", "the_layer_alone_in_rev-vdW-DF2": {"copies_by_their_bonds": {"B to 3 Ru": 14, "B to 2 Ru": 7, "B to 1 Ru": 3}, "contacts_of_bonding_length_between_copies": {"B–B": 40}}, "search": "The learned potential PET-MAD began 18 scans and 40 guesses with the bonds half made, and refined the lowest. DFT tried 1 of its lowest paths, and a lower one may exist. Moves between sites are taken to be faster than the step.", "known_errors": ["Against 15 barriers of small molecules on Ru, Rh, Ir and NiAl, derived from measurements (three are those of functionals that match molecular beams, one of them RPBE), the mean absolute error was 0.41 eV (46% of the mean size) in rev-vdW-DF2, 0.50 (55%) in r²SCAN+rVV10, 0.35 (39%) in optB88-vdW and 0.16 (18%) in RPBE. On average rev-vdW-DF2 put the 7 from the gas 0.56 eV (77%) too low, the 5 splittings on the surface 0.29 eV (31%) too low and the 3 recombinations 0.28 eV (22%) too high. In rev-vdW-DF2, 29 differences between them of over 0.2 eV (0.87 on average) were 58% off, and 86% had the right sign. So rev-vdW-DF2 missed our pass mark (0.2 eV and 25%, with differences under 50% off and 85% right in sign). RPBE met it. Trends between faces are barely tested. No measured case had a halogen, a precursor or a large ligand, or was on Mo or a silicide.", "In all 26 whole reactions that were checked against tabulated enthalpies (of metal halides, carbonyls and RuO₄), all four methods put the way from the gaseous precursor to the film too far uphill, by a mean 1.6 to 1.9 eV a molecule (47% to 57% of the mean size). Their spread doesn't show this error, and how it's shared among the steps is unknown.", "That check is of clean faces. Among spectators only two values were checked, water's binding among O on Ru and CO's barrier to burning among O on Rh (with 0.44 of a layer, against the measured 0.5), and the mean absolute error was 0.18 eV (20% of the mean size) in rev-vdW-DF2, 0.33 (37%) in r²SCAN+rVV10, 0.18 (21%) in optB88-vdW and 0.27 (30%) in RPBE. These are too few for a pass.", "A lower arrangement may exist. A fragment that is no step's reactant has seldom had such a start.", "Of 161 random states and tops on covered faces, a search twice as long from another seed found one lower by over 0.1 eV for 29 (18%), by 1.12 eV at most, and only a higher one for 25. It found one for 1 of the 2 that had none.", "In 14 random cases with no spin in the narrower cells, VASP's r²SCAN+rVV10 gave the saddles' heights over their two ends within 0.008 eV of this program's on average (1.0% of their mean size), and 0.04 eV at worst."], "outcome": "The top is a saddle that was converged on DFT's forces, with a negative curvature along its mode. DFT relaxations from its two sides gave the structures before and after it. Those could stop at 0.05 eV/Å, so either may be a shelf and no true minimum.", "top_above_the_reactants_eV": {"covered": {"rev-vdW-DF2": 0.25, "r²SCAN+rVV10": 0.26, "optB88-vdW": 0.21, "RPBE": 0.12, "range": "0.14 eV, 67% of their mean size (0.05 eV without RPBE)"}, "clean": {"rev-vdW-DF2": 0.06, "r²SCAN+rVV10": 0.02, "optB88-vdW": 0.05, "RPBE": 0.04}}, "top_above_the_free_molecule_eV": {"covered": {"rev-vdW-DF2": -4.49, "r²SCAN+rVV10": -5.27, "optB88-vdW": -4.67, "RPBE": -3.61, "range": "1.66 eV, 37% of their mean size (0.78 eV without RPBE)", "signs": "agree"}, "clean": {"rev-vdW-DF2": -4.55, "r²SCAN+rVV10": -5.38, "optB88-vdW": -4.64, "RPBE": -2.94}}, "rise_of_the_top_from_the_clean_face_eV": {"rev-vdW-DF2": 0.06, "r²SCAN+rVV10": 0.11, "optB88-vdW": -0.03, "RPBE": -0.67, "range": "0.78 eV, 359% of their mean size (0.14 eV without RPBE)", "signs": "differ, but only by RPBE's"}, "rates": {"about": "By transition-state theory, at kT/h over the highest in free energy of the top and the two sides, with no tunnelling, diffusion or count of equivalent paths. Where two fragments meet, a constant is per site, and is to be multiplied by both coverages. The adsorbate's atoms vibrate harmonically on a rigid slab, with imaginary modes and those under 50 cm⁻¹ raised to that, which understates the entropy of what is loosely bound. They leave out the layer's own vibrations and the entropy of its arrangements. The products apart have no energy here, so no rise to them is counted.", "°C": [200, 300, 400], "forward": {"rev-vdW-DF2_zero_point_change_to_the_top_eV": -0.01, "rev-vdW-DF2_prefactor_over_the_top_at_300_°C_per_s": "2.7e+12", "log10_rate_constant_per_s": {"rev-vdW-DF2": [9.9, 10.3, 10.7], "r²SCAN+rVV10": [9.8, 10.3, 10.6], "optB88-vdW": [10.3, 10.7, 11.0], "RPBE": [11.2, 11.4, 11.6], "range": [1.4, 1.1, 1.0], "range_without_RPBE": [0.5, 0.4, 0.4]}}, "from_the_gas": {"about": "Of an ideal gas that is trapped at every collision, and then either leaves or takes this step, on 15 sites a nm².", "collisions_per_site_and_s_at_10_Pa": [5800.0, 5300.0, 4900.0], "log10_chance_per_collision": {"rev-vdW-DF2": [0.0, 0.0, 0.0], "r²SCAN+rVV10": [0.0, 0.0, 0.0], "optB88-vdW": [0.0, 0.0, 0.0], "RPBE": [0.0, 0.0, 0.0], "range": [0.0, 0.0, 0.0], "range_without_RPBE": [0.0, 0.0, 0.0]}}}, "in_rev-vdW-DF2": {"apart": {"RuOF4*": "F to 1 B (×2); O to 2 B"}, "along_the_path": {"before": {"eV_against_the_top_on_the_structures_mesh": -0.21, "parting_Ru1–O6_Å": 2.36, "bonded": "F to 1 B (×2); O to 2 B"}, "top": {"eV_against_the_top_on_the_structures_mesh": 0.0, "parting_Ru1–O6_Å": 3.25, "bonded": "F to 1 B (×2); O to 2 B"}, "after": {"eV_against_the_top_on_the_structures_mesh": -4.17, "parting_Ru1–O6_Å": 5.56, "bonded": "Ru to 5 B; F to 1 B (×3); O to 2 B"}}, "at_the_top": {"bonds_to_the_slab_Å": {"F3–B(l)": [1.47], "F5–B(l)": [1.45], "O6–B(l)": [1.4, 1.42]}, "own_bonds_Å": {"Ru1–F2": 1.84, "Ru1–F3": 2.11, "Ru1–F4": 1.84, "Ru1–F5": 2.12}, "bader_charge_e": -2.73, "bader_charges_e": {"Ru1": 1.49, "F2": -0.51, "F3": -0.81, "F4": -0.51, "F5": -0.82, "O6": -1.57}, "work_function_eV": {"the_layer_alone": 5.31, "with_it": 6.15}, "moment_of_the_cell_μB": 2.69, "wavenumbers_cm-1": "28i 63 74 104 125 129 187 206 218 240 285 315 510 533 621 635 645 717", "structure_Å": "Ru1 0.00 0.00 4.26; F2 1.30 -0.21 5.55; F3 -1.42 0.30 2.73; F4 -1.41 0.36 5.39; F5 1.60 -0.38 2.91; O6 -0.87 -2.52 2.41; B(l) -1.52 1.16 1.55; B(l) 2.22 -0.81 1.68; B(l) -2.02 -2.46 1.58; B(l) 0.18 -2.70 1.51"}}, "notes": ["RuOF4* is bound differently on the clean face (Ru to 3 Ru; F to 1 Ru (×3); O to 2 Ru), so the two faces' values are of unlike states.", "RuOF4* is taken as it lands from the gas, with no full bond from its Ru to the slab. A form with one may be much lower, and may be the one in which it lands on another face.", "Past the top further bonds part, to give RuF* + 3 F* + O*, so the path doesn't end at the equation's products.", "The two faces' tops are bound in unlike ways, so their difference includes a change of path."], "doubts": ["Some of these results are doubtful; see the notes after them."], "notes_on_the_results": {"doubts": ["On PET-MAD 27 of 112 starts of RuOF4* broke up, so it may split as it lands. Its state is only the lowest that stayed whole.", "The top moves an atom of the slab or the layer by 0.76 Å, so it doesn't simply lie on the face as that was cut."]}, "run_times": ["a search for a fragment's layers with the learned potential PET-MAD (88 atoms): 1,464 s on 16 vCPUs (AMD EPYC).", "anneals by molecular dynamics, and relaxations with a learned potential, and not DFT (88 atoms): 87 s on one shared H100.", "relaxations with a learned potential, and not DFT (88 atoms): 2 s on one shared H100.", "rev-vdW-DF2 relaxation of a slab in our DFT code, 5 runs (88 atoms): 61 to 118 s each on 16 vCPUs (AMD EPYC).", "rev-vdW-DF2 single point on a slab in our DFT code, with a search for lower electronic states, 4 runs (88 to 94 atoms): 57 to 884 s each on 16 vCPUs (AMD EPYC, Intel Xeon).", "a search for a fragment's poses with the learned potential PET-MAD (94 atoms): 1,793 s on 16 vCPUs (AMD EPYC).", "a search for a step's saddles with the learned potential PET-MAD (94 atoms): 2,921 s on 16 vCPUs (Intel Xeon).", "rev-vdW-DF2 search for a saddle and its ends in our DFT code, with the learned potential PET-MAD choosing the steps, 2 runs (94 atoms): 3,501 to 10,780 s each on 16 vCPUs (Intel Xeon).", "r²SCAN+rVV10 single point on a slab in our DFT code, with a search for lower electronic states, 2 runs (88 to 94 atoms): 493 to 1,612 s each on 16 vCPUs (Intel Xeon).", "optB88-vdW single point on a slab in our DFT code, with a search for lower electronic states, 2 runs (88 to 94 atoms): 52 to 871 s each on 16 vCPUs (Intel Xeon).", "RPBE single point on a slab in our DFT code, with a search for lower electronic states, 2 runs (88 to 94 atoms): 123 to 1,155 s each on 16 vCPUs (Intel Xeon).", "rev-vdW-DF2 relaxation of a held top in our DFT code, with the learned potential PET-MAD choosing the steps (94 atoms): 482 s on 16 vCPUs (Intel Xeon).", "rev-vdW-DF2 force constants of an adsorbate by finite differences in our DFT code (94 atoms): 1,217 s on 16 vCPUs (AMD EPYC)."]}